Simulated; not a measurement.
{"formula": "LaRhPtIn2", "space_group": "P4/nmm", "property": "electric field gradients and quadrupole couplings", "method": {"name": "r²SCAN", "program": "dft", "known_error": "These runs use's own PAW data, which differ from the ground state's."}, "notes": ["The gradients are for atoms at rest. Vzz is the tensor's principal value of largest size. A coupling is the size of eQVzz/h, for the isotope's tabulated quadrupole moment Q (Stone, IAEA, INDC(NDS)-0833, 2021). A site's number counts its element's sites in the structure's order.", "Spin–orbit coupling is left out, which can move the gradients at and beside Pt and In. In our tests it moved some heavy elements' by next to nothing, and Bi's in Bi₂Se₃ by over half.", "We haven't compared a gradient at Pt with measurement, so the known error doesn't cover it."], "caution": "Some of these results are doubtful; see the notes after them.", "structure": {"origin_choice": 2, "cell": {"a": 4.571, "c": 10.744}, "sites": [["La", "2c", 0.25, 0.25, 0.2336], ["Rh", "2a", 0.75, 0.25, 0], ["Pt", "2c", 0.25, 0.25, 0.6366], ["In", "2b", 0.75, 0.25, 0.5], ["In", "2c", 0.25, 0.25, 0.8801]], "relaxed_in": "r²SCAN", "starting_structure": "a calculated one from the Open Quantum Materials Database"}, "values": {"sites": {"La": {"Vzz_1e21_V_per_m2": 1.87, "asymmetry": 0.0, "isotope": "139La", "quadrupole_coupling_size_MHz": 9.32, "highest_NQR_line_MHz": 2.0}, "Rh": {"Vzz_1e21_V_per_m2": 5.5, "asymmetry": 0.0}, "Pt": {"Vzz_1e21_V_per_m2": -2.99, "asymmetry": 0.0, "Vzz_axis": "along c (towards a neighbouring In)"}, "In1": {"Vzz_1e21_V_per_m2": -1.31, "asymmetry": 0.0, "isotope": "115In", "quadrupole_coupling_size_MHz": 24.4, "highest_NQR_line_MHz": 4.06}, "In2": {"Vzz_1e21_V_per_m2": -6.4, "asymmetry": 0.0, "isotope": "115In", "quadrupole_coupling_size_MHz": 120, "highest_NQR_line_MHz": 19.9}}}, "ground_state": {"method": "r²SCAN", "program": "dft", "energy_above_hull_meV_per_atom": 77, "magnetic_order": "none"}, "notes_on_the_results": {"notes": ["By Löwdin's projections in the DFT code, Pt's d orbitals hold 9.11 electrons, and dxy + dx²−y² − (dxz + dyz)/2 − dz² is 0.00, with z along the axis of Vzz. These counts move charge from anions to cations, so they compare only between sites with like neighbours, and to about 0.03 electron. A positive imbalance makes Vzz more positive, but uneven p orbitals, which aren't counted, often outweigh it.", "The gradient at Pt is what is left of large parts that cancel.", "At La, Rh, In1 and In2, a coarser mesh of k-points may change the gradient by up to a quarter, or by 0.04 × 10²¹ V/m² where it is small."]}, "run_times": {"this_property": ["r²SCAN single point with electric field gradients (10 atoms, 1,690 k-points): 2.7 min on 4 vCPUs (Intel Xeon).", "r²SCAN single point with electric field gradients on a coarser k-mesh as a check (10 atoms, 784 k-points): 51 s on 4 vCPUs (Intel Xeon).", "r²SCAN single point (10 atoms, 384 k-points): 32 s on 4 vCPUs (Intel Xeon).", "Together these used 16 vCPU-minutes."]}}